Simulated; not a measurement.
{"material": "amorphous Si₃₄Ga₂₀Te₃₀Se₁₆", "nominal_atomic_percent": {"Ga": 20.0, "Se": 16.0, "Si": 34.0, "Te": 30.0}, "how_its_cells_were_made": "A learned potential (a NEP) cooled 6 melts of about 100 atoms (starting temperature 1200 K) at 0.7 K/ps, under 0.3 GPa, and another, PET-MAD, annealed them. VASP, in r²SCAN+rVV10 without spin, then relaxed each glass's atoms and volume at 0 K. The melts were cooled under a load, which was chosen to bring six trial glasses near their measured densities. So fast a quench leaves more disorder than a real glass has, and the composition may really crystallise or unmix.", "cell": "Number 4 of 6. One cell's values scatter about the glass's.", "atoms_in_the_cell": {"Ga": 20, "Se": 16, "Si": 34, "Te": 30}, "structure": {"method": "A learned potential's quench, last relaxed in r²SCAN+rVV10 by our DFT code.", "cubic_cell_side_angstrom": 14.353, "positions_angstrom": {"Ga": [[6.87, 10.13, 2.41], [11.31, 4.5, 2.58], [1.91, 9.85, 7.42], [8.65, 13.97, 12.54], [9.44, 3.13, 6.56], [12.28, 6.05, 6.04], [10.53, 13.03, 1.98], [9.08, 7.55, 3.76], [6.64, 7.01, 1.46], [6.56, 7.04, 11.89], [13.8, 2.06, 10.63], [8.34, 13.95, 8.78], [3.73, 5.24, 0.01], [12.6, 2.42, 4.62], [12.37, 1.97, 0.78], [6.58, 0.7, 7.69], [9.52, 12.01, 4.74], [5.48, 7.75, 8.79], [11.01, 3.09, 12.57], [2.73, 12.99, 1.79]], "Se": [[7.53, 12.6, 10.7], [4.2, 8.09, 4.27], [0.28, 7.08, 14.24], [12.48, 14.0, 1.03], [5.9, 12.67, 4.92], [0.6, 6.16, 10.32], [10.29, 3.02, 4.25], [4.93, 0.94, 9.42], [11.24, 11.17, 3.33], [8.66, 8.56, 1.62], [5.16, 6.09, 7.07], [1.7, 1.45, 10.16], [9.1, 14.21, 3.66], [4.38, 6.5, 10.68], [13.91, 10.89, 13.45], [13.51, 3.39, 2.53]], "Si": [[2.59, 7.39, 14.07], [13.37, 13.21, 8.7], [12.68, 3.22, 8.7], [4.18, 11.47, 10.21], [1.87, 11.91, 10.5], [7.44, 10.92, 4.55], [5.97, 7.15, 5.28], [4.54, 10.0, 11.97], [10.47, 0.87, 11.72], [3.17, 9.3, 1.0], [10.19, 4.78, 11.13], [3.21, 8.11, 11.88], [1.57, 11.87, 12.84], [3.34, 1.38, 13.78], [4.73, 12.73, 0.34], [13.47, 7.7, 7.29], [1.12, 8.33, 10.93], [1.28, 13.79, 9.17], [5.34, 13.47, 10.73], [6.89, 13.74, 3.06], [3.75, 1.86, 1.81], [11.53, 5.19, 9.27], [12.97, 7.0, 9.53], [12.09, 8.23, 11.39], [5.0, 14.29, 12.97], [14.04, 8.7, 12.71], [3.54, 10.97, 13.77], [5.06, 8.65, 2.19], [0.78, 10.1, 9.49], [9.48, 1.52, 9.73], [12.97, 10.88, 8.97], [6.78, 12.2, 1.3], [11.89, 14.25, 7.18], [10.94, 1.88, 7.96]], "Te": [[1.25, 14.17, 14.01], [10.33, 6.86, 12.63], [12.35, 9.86, 6.71], [2.24, 0.63, 3.37], [7.88, 7.62, 9.74], [4.58, 10.21, 7.98], [9.95, 3.2, 0.69], [6.11, 1.75, 2.73], [12.87, 14.26, 4.87], [13.9, 3.88, 6.45], [1.47, 7.46, 6.51], [7.93, 8.79, 5.96], [11.68, 6.93, 3.56], [7.32, 5.55, 3.75], [9.99, 5.69, 7.28], [8.98, 12.09, 14.35], [6.97, 1.44, 13.16], [1.73, 10.68, 2.58], [6.65, 9.35, 13.1], [8.13, 3.71, 10.05], [12.67, 14.03, 11.16], [0.89, 11.9, 6.11], [3.07, 3.51, 12.51], [2.72, 13.72, 7.11], [3.45, 4.3, 2.4], [13.58, 3.28, 13.04], [6.52, 5.26, 13.86], [6.87, 2.81, 6.34], [11.04, 10.38, 10.56], [10.04, 12.47, 7.38]]}}, "density": {"method": "The volume that VASP's r²SCAN+rVV10 gave after the learned potential's quench.", "known_error": "It was about 4% under the measured density in 32 chalcogenide glasses and films.", "g_per_cm3": 4.18}, "thermal_conductivity": {"method": "Calculated by the harmonic theory of Allen and Feldman, in r²SCAN+rVV10 without spin, by our plane-wave PAW DFT code. That relaxed the cell's atoms again at its volume, to 0.003 eV/Å, and found its force constants by perturbation theory, at 420 eV and Γ. They were interpolated to 4×4×4 wavevectors, with the long-ranged forces of the Born charges. A mode's diffusivity sums its couplings to the others by the heat flux, and we gave that sum's delta function a Gaussian's standard deviation of 0.51 meV, which is four spacings of the lower half of the modes. The modes have Bose–Einstein statistics, and the structure is frozen at every temperature. Anharmonicity, the long free paths of sound waves, any electrons' heat and a film's interfaces are left out.", "known_error": "It usually reads low, and it failed its check on changes. For about 35 chalcogenide glasses and films at room temperature, it gave a median of about 0.75 of the measured value, and 0.6 to 1.15 for eight in ten. Most bulk selenides read about 0.7, as did Ge₂Sb₂Te₅, the best-measured film, while one laboratory's films and two Te-rich glasses mostly read high. It followed the changes among bulk Ge–Ga–Se glasses, but among like tellurides it did worse than assuming none. Other temperatures are unchecked, and many such glasses soften or crystallise below 600 K.", "at_300_k_w_per_m_k": 0.141, "along_x_y_and_z_at_300_k_w_per_m_k": [0.118, 0.148, 0.157], "by_temperature_w_per_m_k": {"100 K": 0.121, "150 K": 0.132, "200 K": 0.137, "250 K": 0.14, "300 K": 0.141, "400 K": 0.143, "500 K": 0.144, "600 K": 0.144}}, "dielectric_response": {"method": "Perturbation theory in r²SCAN+rVV10 by our DFT code, on one shifted k-point, with the ions' part from the harmonic modes at Γ. One soft mode can dominate that part in a cell.", "known_error": "These weren't checked against measurements, and defect levels in a quenched cell's gap can inflate them. In 99 chalcogenide cells the electronic constant was a median 6% above that of a method in VASP, and the static one 9%. In this cell, the program warned that the k-points may be too few for this response.", "electronic_dielectric_constant": 8.45, "static_dielectric_constant": 11.1, "mean_born_charges_e": {"Ga": 1.94, "Se": -1.62, "Si": 0.7, "Te": -1.22}}, "run_times": ["r²SCAN+rVV10 relaxation, perturbation theory with a field and Allen–Feldman sums in our DFT code (100 atoms): 2,407 s on 16 vCPUs (AMD EPYC)."]}